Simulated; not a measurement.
{"formula": "CaLaAl3O7", "space_group": "P2_1", "property": "spontaneous polarisation and its reversal", "method": {"name": "r²SCAN, by the Berry phase along a path from a relaxed non-polar structure, at 0 K", "program": "The DFT code, with our own scripts for that structure, the path, the branch and the barrier", "known_error": "In our tests on 22 ferroelectric phases, the polarisation at 0 K was typically 28% from the one measured at finite temperature and usually too high, by half or more in all five with barriers under 5 meV per atom. At worst it was 6.6 times the measured one in SrBi₂Ta₂O₉ and 3.5 times in Sn₂P₂S₆, or 1.9 and 2.3 times other published values, which we took up only after seeing those misses. No measurement tests the barrier or the field."}, "notes": ["The polarisation by this route is the change from the reference, a non-polar structure halfway to the reversed crystal, on the one branch that the Berry phase follows over 7 points of a path from there to the crystal, which are interpolated and not relaxed. It is the charge that this route carries, and one that moves other atoms, or turns whole molecules, can give another size or the opposite sign.", "The reference was relaxed with its symmetry held, and is given with its own axes, origin and order of sites.", "The reference is the top of the path. Another route could be easier.", "Of four far references that were found, DFT was given only the two that a learned potential, PET-OMat, chose after relaxing each itself. No value here is the potential's.", "The remaining notes are on the crystal's structure and ground state.", "The gap in r²SCAN is typically 20 to 30% too narrow, by our tests."], "caution": "Some of these results are doubtful; see the notes after them.", "structure": {"cell": {"a": 5.158, "b": 7.807, "c": 7.796, "beta": 90.33}, "sites": [["Ca", "2a", 0.0209, 0, 0.4196], ["La", "2a", 0.0043, 0.6762, 0.0959], ["Al", "2a", 0.4636, 0.194, 0.5991], ["Al", "2a", 0.4579, 0.4813, 0.8853], ["Al", "2a", 0.5007, 0.8364, 0.757], ["O", "2a", 0.2064, 0.9734, 0.1057], ["O", "2a", 0.2004, 0.6922, 0.3877], ["O", "2a", 0.3109, 1.0043, 0.6728], ["O", "2a", 0.298, 0.4148, 0.0762], ["O", "2a", 0.3174, 0.233, 0.4002], ["O", "2a", 0.3061, 0.6799, 0.8534], ["O", "2a", 0.3183, 0.3487, 0.7311]], "relaxed_in": "r²SCAN", "starting_structure": "a calculated one from the Materials Project"}, "values": {"spontaneous_polarisation_μC_per_cm2": null, "switching_barrier_upper_bound_meV_per_atom": 85.3, "polar_well_depth_upper_bound_meV_per_atom": 85.3, "ideal_switching_field_upper_bound_MV_per_cm": null, "polarisation_by_this_route_μC_per_cm2": 9.8, "its_components_along_the_axes_μC_per_cm2": {"b": -9.8}, "quanta_between_branches_μC_per_cm2": {"b": 39.8}, "shifts_along_the_polarisation_Å": {"Ca": -0.45, "La": 0.13, "Al1": -0.01, "Al2": 0.29, "Al3": 0.24, "O1": -0.04, "O2": 0.0, "O3": 0.1, "O4": 0.01, "O5": -0.32, "O6": 0.1, "O7": 0.14}, "reference_band_gap_eV": 4.78, "reference_energy_above_the_crystal_meV_per_atom": 85.3, "reference_structure": {"space_group": "P2_1/m", "cell": {"a": 5.324, "b": 7.797, "c": 7.363, "beta": 90.92}, "sites": [["Ca", "2a", 0, 0, 0], ["La", "2e", 0.0222, 0.25, 0.5898], ["Al", "2e", 0.4869, 0.25, 0.9371], ["Al", "4f", 0.453, 0.5756, 0.6711], ["O", "2e", 0.374, 0.25, 0.1623], ["O", "2e", 0.7602, 0.25, 0.3432], ["O", "2e", 0.8105, 0.25, 0.8937], ["O", "4f", 0.2745, 0.0259, 0.4552], ["O", "4f", 0.3362, 0.0751, 0.827]]}}, "ground_state": {"method": "r²SCAN", "program": "dft", "energy_above_hull_meV_per_atom": 10, "magnetic_order": "none"}, "notes_on_the_results": {"notes": ["The polarisation is given as this route's and not as the crystal's, since the route carries so little charge for its barrier that a field is unlikely to drive it.", "The shifts of the crystal's sites run from the reference to the crystal, and are measured from the mean of the O atoms. The largest shift in any direction is 0.78 Å, of Ca.", "No switching field is given, since that needs a clear barrier, and a polarisation that is sizeable and grows steadily all along the path.", "The path has a gap at every point that was calculated.", "Another reference, in space group P2_1/m, lies 129 meV per atom above the crystal. Its unrelaxed path's barrier is 184 meV per atom. By that route the polarisation would be 10.1 μC/cm² along +b, since other atoms end in other places, and so more or less charge is carried across the crystal.", "The search went on to far references, which take a large shear, or a shift of over 1.2 Å for some atom or 0.56 Å as a root mean square. Their paths' values are printed only for comparison, since a real crystal may well not switch by so long a route.", "A far one, in space group P222_1, lies 301 meV per atom above the crystal. Its unrelaxed path's barrier is 520 meV per atom, and it carries 69.8 μC/cm².", "A far one, in space group P222_1, lies 266 meV per atom above the crystal. Its unrelaxed path's barrier is 673 meV per atom, and it carries 49.7 μC/cm².", "The remaining notes are on the crystal's structure and ground state.", "Learned potentials relaxed some other structures of this formula and put them higher, and DFT didn't calculate them, so one may still be lower."]}, "run_times": {"this_property": ["r²SCAN relaxation, 5 runs (24 atoms): from 11 s (24 k-points, 2 steps) to 22 s (45 k-points, 13 steps) on 16 vCPUs (AMD EPYC), summing to 81 s.", "r²SCAN single point, 4 runs (24 atoms): from 11 s (126 k-points) to 29 s (120 k-points) on 16 vCPUs (AMD EPYC), summing to 67 s.", "r²SCAN single point with band energies, 4 runs (24 atoms): from 13 s (36 k-points, bands at 73 k-points) to 20 s (45 k-points, bands at 55 k-points) on 16 vCPUs (AMD EPYC), summing to 62 s.", "r²SCAN single point with band energies, 4 runs (24 atoms): from 13 s (36 k-points, bands at 5 k-points) to 21 s (45 k-points, bands at 15 k-points) on 4 vCPUs (AMD EPYC), summing to 61 s.", "r²SCAN single point with Berry-phase polarisation, 31 runs (24 atoms, 80 k-points): 26 to 45 s each on 16 vCPUs (AMD EPYC), summing to 19 min.", "r²SCAN single point with Berry-phase polarisation, 2 runs (24 atoms, 80 k-points): 82 to 83 s each on 4 vCPUs (AMD EPYC).", "The learned potential PET-OMat, screening of polarisation-switching paths (24 atoms, 4 paths): 22 s on 4 vCPUs (Intel Xeon).", "Together these used 6.4 vCPU-hours."]}}